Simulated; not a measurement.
{"formula": "Li4TiOsO6", "space_group": "C2", "property": "Mössbauer parameters", "of": {"nucleus": "189Os"}, "method": {"name": "r²SCAN", "program": "dft", "known_error": "These runs use the DFT code's usual PAW data, as the ground state did."}, "notes": ["The parameters are for atoms at rest. Velocities are for the γ ray of 36.2 keV. The coupling is eQVzz, for the ground level's tabulated quadrupole moment Q of +860 mb (Stone, IAEA, INDC(NDS)-0833, 2021).", "The hyperfine field rests on the calculated magnetic order, leaves out its orbital and dipolar parts, which can be as large, and isn't given as a value. It has hardly been tested at this nucleus, and may be several times off.", "The isomer shift is against a source of ¹⁸⁹Ir, from the density at the nucleus by a straight line that is fitted to the measured shifts of 5 sites. So few sites, none of them in an alloy, make the known error itself unsure, and three of them are complex ions, which we calculated in salts of our own choice. We haven't compared this nucleus's calculated couplings with measured ones.", "Spin–orbit coupling is left out, which can move the gradients at and beside Os. In our tests it moved some heavy elements' by next to nothing, and Bi's in Bi₂Se₃ by over half.", "The gradients are those of the magnetic state, whose order, uneven filling of the orbitals or slight distortion can give a site a gradient or an asymmetry that the structure's symmetry forbids.", "The gradient at Os depends on how its open d shell is filled, which spin–orbit coupling, left out here, can change. In our tests on four salts of Fe with nearly degenerate d orbitals, the splittings were mostly 1.6 to 3 times too large.", "Where the asymmetry is near 1, the signs and Vzz's axis say little.", "The remaining notes are on the crystal's structure and ground state.", "With spin–orbit coupling a gap in r²SCAN is usually too narrow, so it needn't be nearer the real one than the gap without.", "The magnetic orders were compared without spin–orbit coupling, which is strong on Os, and can change which is lowest.", "r²SCAN can choose the wrong magnetic order, or give one to a crystal that really has none."], "caution": "The crystal's structure or ground state is in some doubt; see the notes after the results.", "values": {"sites": {"Os": {"isomer_shift_mm_per_s": 0.55, "quadrupole_coupling_mm_per_s": 2.34, "Vzz_1e21_V_per_m2": 3.28, "asymmetry": 0.84, "Vzz_axis": "towards a neighbouring O", "contact_hyperfine_field_T": null}}}, "structure": {"cell": {"a": 5.083, "b": 8.584, "c": 5.147, "beta": 108.74}, "sites": [["Li", "2a", 0, 0, 0], ["Li", "2a", 0, 0.323, 0], ["Li", "2a", 0, 0.6601, 0], ["Li", "2b", 0, 0.1593, 0.5], ["Ti", "2b", 0, 0.8092, 0.5], ["Os", "2b", 0, 0.5022, 0.5], ["O", "4c", 0.2423, 0.8345, 0.2751], ["O", "4c", 0.2455, 0.4882, 0.2752], ["O", "4c", 0.2447, 0.6636, 0.7544]], "relaxed_in": "r²SCAN", "starting_structure": "a calculated one from the Open Quantum Materials Database"}, "ground_state": {"method": "r²SCAN", "program": "dft", "energy_above_hull_meV_per_atom": 41, "magnetic_order": "antiferromagnetic"}, "notes_on_the_results": {"notes": ["At Os the calculation gives a contact hyperfine field of size 70.2 T.", "By Löwdin's projections in the DFT code, Os's d orbitals hold 6.02 electrons, and dxy + dx²−y² − (dxz + dyz)/2 − dz² is +0.40, with z along the axis of Vzz. These counts move charge from anions to cations, so they compare only between sites with like neighbours, and to about 0.03 electron. A positive imbalance makes Vzz more positive, but uneven p orbitals, which aren't counted, often outweigh it.", "The remaining notes are on the crystal's structure and ground state.", "Without a U, the gap in r²SCAN of a compound with moments on an open d shell can be several times too narrow.", "By the formula's charges, its Os has four 5d electrons, and in an octahedron spin–orbit coupling usually leaves such an ion with no moment (J = 0). So the real crystal may well have no moments on Os, and no order of them. In our tests K₂OsBr₆ and Ba₂YIrO₆ kept their moments even with the coupling, though both are really non-magnetic (Warzanowski et al., doi:10.1103/PhysRevB.108.125120, 2023; and Hammerath et al., arXiv:1707.06027, 2017)."]}, "run_times": {"this_property": ["r²SCAN single point with electric field gradients (24 atoms, 224 k-points, spin-polarised): 82 s on 16 vCPUs (Intel Xeon).", "r²SCAN single point (24 atoms, 224 k-points, spin-polarised): 2.0 min on 16 vCPUs (Intel Xeon).", "Together these used 53 vCPU-minutes."]}}